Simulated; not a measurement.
{"formula": "Li2B4O7", "space_group": "I4_1cd", "property": "the electronic and static permittivities, Born charges and optical vibrations at Γ", "method": {"name": "the dielectric response, starting from the crystal as relaxed in LDA", "program": "our DFT code", "run_in": "LDA", "as_run": ["Our DFT code calculated the response to a field and the vibrations at Γ by perturbation theory in LDA, for the relaxed crystal."], "by_quantity": ["birefringence: LDA, of the electrons alone, at long wavelengths; in size", "refractive index: LDA, of the electrons alone, at long wavelengths"], "in_general": "Perturbation theory gives the electronic permittivity and, except in most magnets, the Born charges. Where it can't take the ground state's functional, another stands in. Harmonic vibrations give the ions' part. Against measurements, r²SCAN's electronic permittivity was typically 5% off (HSE06's 2%), at worst 31% high or 66% low, and the top frequency 3%. Across 120 crystals, r²SCAN's static permittivity was typically 4% off below 20, and 21% above. Our DFT code gives the electrons' response and force constants. A repeat uses VASP. Our own scripts take slopes where runs give only forces or Berry phases, impose symmetry and sum rules, find the modes, and apply Gonze and Lee's formulas."}, "notes": ["Our DFT code calculated the response to a field and the vibrations at Γ by perturbation theory in LDA, for the relaxed crystal."], "values": {"electronic_permittivity": 2.69, "static_permittivity": 6.8, "refractive_index": 1.641, "birefringence": 0.059, "lowest_optical_vibration_at_Γ_in_cm⁻¹": 102, "highest_vibration_at_Γ_without_the_longitudinal_shift_in_cm⁻¹": 1516, "highest_vibration_at_Γ_with_the_longitudinal_shift_in_cm⁻¹": 1516}, "structure": {"cell": {"a": 9.319, "c": 10.224}, "sites": [["Li", "16b", 0.1518, 0.1672, 0], ["B", "16b", 0.0556, 0.1124, 0.7368], ["B", "16b", 0.0899, 0.3321, 0.6056], ["O", "8a", 0, 0, 0.1549], ["O", "16b", 0.055, 0.3421, 0.0861], ["O", "16b", 0.0648, 0.1808, 0.3102], ["O", "16b", 0.143, 0.2178, 0.6705]], "relaxed_in": "LDA", "starting_structure": "a measured one from the Crystallography Open Database"}, "notes_on_the_results": {"notes": ["Electronic permittivity ε∞, with the ions held: 2.76 in the plane of a and b and 2.56 along c, with a mean of 2.69. Well below the gap and above the vibrations, the mean gives a refractive index of 1.641, and the birefringence is 0.059, with the lower index for a field along c.", "Born charges in e, as means over directions, with their range over an element's sites: Li +1.12, B +2.02 to +2.33, O −1.59 to −1.54.", "Static permittivity, with the ions free and the cell held: 7.00 in the plane of a and b and 6.41 along c, with a mean of 6.80. Of the 4.11 that the ions add to the mean, 0.54 comes from the vibration at 128 cm⁻¹ (kinetic energy 72% O, 15% B and 13% Li) and 0.48 from that at 207 cm⁻¹ (57% Li and 42% O). The polar vibrations' mean frequency, weighted by what each adds and taken over inverse squares, is 233 cm⁻¹. That leaves out those under 128 cm⁻¹, which together add only 0.08.", "Optical vibrations at Γ, without the longitudinal shift, run from 102 to 1516 cm⁻¹, and number 153. The lowest one's kinetic energy is 71% O and 27% B, and the highest one's 68% B and 32% O. With the field that a long polar wave brings, the polar vibrations reach 1503 cm⁻¹ at most, so the highest frequency is still the 1516 of one that isn't polar."]}, "run_times": {"this_calculation": ["Our DFT code, LDA DFPT Γ-point phonons, permittivity and Born charges with their ground state (52 atoms, 3×3×3 k-mesh): 12 min on 16 vCPUs (Intel Xeon)."]}}